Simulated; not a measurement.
{"formula": "YMnF5", "space_group": "C2/c", "property": "orbital make-up of the electronic states", "method": {"name": "r²SCAN+U (U = 1.7 eV on Mn), with Löwdin's projections of the states", "program": "our DFT code", "known_error": "In our tests on eleven compounds of Cr to Ni, VASP's U, which acts on other orbitals than our DFT code's, gave the d states 1 to 9 points more of the valence edge, in one made the lowest empty state another band's, and moved the d states' centre up by up to 0.4 eV and the anion's p down by up to 0.6 in the five where those were compared, while another choice of orbitals often changes a share by 10 to 60% of itself."}, "notes": ["Our DFT code projects the states on free atoms' orbitals, made orthogonal by Löwdin's method, and our own script averages over energy, so counts and shares are approximate.", "A shell's centre is the mean energy of the middle 80% of its filled states, over all its element's atoms, and its marks are the means around their 10% and 90% points. Its count includes its share of the bonds, so a formally empty shell has one too.", "What a shell has below the lowest energy that is counted, as in the 2s bands of N, O and F, is left out, so its count can be short.", "Energies are from the valence-band top, and states are counted down to −12 eV. A shell may have gaps between its marks, so its centre is a mean and needn't be a level. Weight in a distant band can pull a mark far out, and the centre too.", "The U lowers the filled states of the shell that it acts on and raises the empty ones, so these figures depend on its size.", "The shares of the highest filled and the lowest empty state are means over any states that are degenerate with them. Those within 0.3 eV can differ, since a flatter band nearby can outweigh that state.", "The d shell of Y is wide enough to take in part of the neighbours' states, so its weight in the filled states can be too high.", "The remaining notes are on the crystal's structure and ground state.", "In our tests on five chlorides and bromides, the gap in r²SCAN with a U was up to 1.5 eV too narrow. We have tested no fluoride, whose gap may be several eV too narrow.", "r²SCAN+U can choose the wrong magnetic order, or give one to a crystal that really has none."], "caution": "Some of these results are doubtful; see the notes after them.", "structure": {"cell": {"a": 9.132, "b": 6.852, "c": 7.591, "beta": 113.96}, "sites": [["Y", "4e", 0, 0.4493, 0.25], ["Mn", "4a", 0, 0, 0], ["F", "4e", 0, 0.1238, 0.25], ["F", "8f", 0.009, 0.3187, 0.963], ["F", "8f", 0.245, 0.0287, 0.6288]], "relaxed_in": "r²SCAN+U (U = 1.7 eV on Mn)", "starting_structure": "a calculated one from the Alexandria database"}, "values": {"filled_shells": {"Y 4d": {"electrons_per_atom": 0.9, "centre_eV": -4.96, "lower_mark_eV": -6.1, "upper_mark_eV": -3.4}, "Mn 3d": {"electrons_per_atom": 5.1, "centre_eV": -1.78, "lower_mark_eV": -5.2, "upper_mark_eV": -0.2}, "F 2p": {"electrons_per_atom": 5.6, "centre_eV": -4.38, "lower_mark_eV": -5.8, "upper_mark_eV": -3.3}}, "shares_within_0.3_eV_of_the_valence_band_top_percent": {"Mn 3d": 71, "F 2p": 24, "Y 4d": 1, "the rest": 3}, "shares_within_0.3_eV_of_the_conduction_band_bottom_percent": {"Mn 3d": 8, "F 2p": 2, "the rest": 90}, "shares_of_the_highest_filled_state_percent": {"Mn 3d": 71, "F 2p": 25, "Y 4d": 1, "the rest": 3}, "shares_of_the_lowest_empty_state_percent": {"Mn 3d": 5, "F 2p": 1, "the rest": 93}}, "ground_state": {"method": "r²SCAN+U", "program": "our DFT code", "energy_above_hull_meV_per_atom": 70, "magnetic_order": "antiferromagnetic"}, "notes_on_the_results": {"notes": ["The rest of the states lies in shells that aren't named, such as most elements' outer s, or in no orbital, as between the atoms. At the conduction-band bottom it is so large that the named shells are a poor description. Most metals' empty p shells aren't projected on, so their neighbours' counts and shares take in part of that weight."]}, "run_times": {"this_property": ["Our DFT code, r²SCAN+U single point with density of states (14 atoms, 100 k-points, 968-point k-mesh for the density of states, spin-polarised): 74 s on 16 vCPUs (AMD EPYC)."]}}